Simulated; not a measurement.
{"formula": "MgZrPt2Sb2", "space_group": "I-42d", "property": "dielectric response", "method": {"name": "r²SCAN perturbation theory, at 0 K", "program": "dft"}, "notes": ["In our tests on crystals that have gaps under 1.5 eV and no Pb or Bi, the electronic permittivity was up to 40% off.", "The indices and the reflectance, at normal incidence, hold well below the gap and above the vibrations, and the polarisability is by Clausius and Mossotti's relation. A single permittivity is a mean over directions, and the single index and the reflectance follow from the mean electronic permittivity. The principal indices are listed lowest first, and the birefringence is their spread.", "Tensors have x along a and y in the plane of a and b, and a Born tensor is that of the atom at its site's listed position, with a row for each direction of the field.", "The listed frequencies are harmonic, at Γ and transverse, with each degenerate set given once. Stability away from Γ wasn't calculated.", "The static permittivity is for a cell that keeps its shape, so it leaves out any part from a piezoelectric strain.", "The remaining notes are on the crystal's structure and ground state.", "The ground state's two gaps alone don't show whether spin–orbit coupling has inverted the bands.", "With spin–orbit coupling a gap in r²SCAN is usually too narrow, unless the bands are inverted, so it needn't be nearer the real one than the gap without."], "caution": "Some of these results are doubtful; see the notes after them.", "values": {"static_permittivity": 23.0, "electronic_permittivity": 19.2, "ionic_permittivity": 3.8, "refractive_index": 4.39, "principal_refractive_indices": [4.356, 4.356, 4.448], "birefringence": 0.092, "reflectance_below_the_gap": 0.395, "electronic_polarisability_Å3_per_formula_unit": 26.3, "static_permittivity_tensor": [[22.8, 0, 0], [0, 22.8, 0], [0, 0, 23.5]], "electronic_permittivity_tensor": [[19.0, 0, 0], [0, 19.0, 0], [0, 0, 19.8]], "born_charges_e": [{"site": "Mg", "mean": 2.34, "tensor": [[2.35, 0.1, 0], [-0.1, 2.35, 0], [0, 0, 2.32]]}, {"site": "Zr", "mean": 1.55, "tensor": [[1.65, -0.17, 0], [0.17, 1.65, 0], [0, 0, 1.35]]}, {"site": "Pt", "mean": -2.8, "tensor": [[-2.95, 0, 0], [0, -2.79, 0.42], [0, 1.06, -2.64]]}, {"site": "Sb", "mean": 0.85, "tensor": [[1.03, -0.15, 0], [-0.11, 0.71, 0], [0, 0, 0.8]]}], "infrared_active_frequencies_cm-1": [91, 93, 104, 119, 131, 141, 152, 158, 199, 209, 224, 231, 231, 241], "permittivity_that_each_adds": [0.0, 0.0, 0.14, 0.23, 0.03, 0.06, 0.51, 0.93, 0.13, 0.77, 0.01, 0.36, 0.45, 0.18], "other_optical_frequencies_cm-1": [104, 107, 107, 122, 128, 162, 163, 208, 248], "highest_polar_longitudinal_frequency_cm-1": 244}, "structure": {"cell": {"a": 6.346, "c": 12.727}, "sites": [["Mg", "4a", 0, 0, 0], ["Zr", "4b", 0, 0, 0.5], ["Pt", "8d", 0.2608, 0.25, 0.125], ["Sb", "8c", 0, 0, 0.245]], "relaxed_in": "r²SCAN", "starting_structure": "a calculated one from the Open Quantum Materials Database"}, "ground_state": {"method": "r²SCAN", "program": "dft", "energy_above_hull_meV_per_atom": 0, "magnetic_order": "none"}, "notes_on_the_results": {"notes": ["The k-mesh may be coarse for the vibrations. It wasn't refined further, since a small error in their forces would change the static permittivity by under 4%.", "The least direct gap is only 0.35 eV in r²SCAN, whose gaps are usually too narrow, so the electronic permittivity and the figures that grow with it may be too large. In our tests r²SCAN's ε∞ was 7% above measurement in GaAs, but 29% in Cu₂O, whose band edge has d states.", "Of the 3.80 that the ions add to the mean permittivity, 0.93 comes from the vibration at 158 cm⁻¹ (kinetic energy 55% Sb and 41% Pt), 0.77 from that at 209 cm⁻¹ (57% Zr, 20% Mg and 16% Sb) and 0.51 from that at 152 cm⁻¹ (60% Sb and 38% Pt). The lowest vibration that adds 0.1 or more is at 104 cm⁻¹ (97% Pt), and adds 0.14. The polar vibrations' mean frequency, weighted by what each adds and taken over inverse squares, is 169 cm⁻¹.", "The lowest optical vibration's kinetic energy is 80% Pt and 20% Sb, and the highest one's 72% Mg and 18% Sb.", "Spin–orbit coupling may invert the bands, and these values, which leave it out, could then be far off.", "The remaining notes are on the crystal's structure and ground state.", "Without spin–orbit coupling, a narrow gap in r²SCAN of a compound of Sb, Te, Hg or Tl can be too wide as well as too narrow."], "on_the_method": {"known_error": "In our tests against measurements, in r²SCAN, electronic permittivities over 5, in transition metals' compounds, were typically 16% too high (12 crystals), and static ones from 20 to 40 were 16% off (20, mostly measured at room temperature)."}}, "run_times": {"this_property": ["r²SCAN DFPT Γ-point phonons, permittivity and Born charges with their ground state (12 atoms, 147 k-points, 10×10×10 k-mesh for the density and further k-points of its own for the field's response): 2.6 min on 16 vCPUs (Intel Xeon)."]}}